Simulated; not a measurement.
{"formula": "K2Th2SnTe6", "space_group": "C2/m", "property": "orbital make-up of the electronic states", "method": {"name": "r²SCAN+rVV10, with Löwdin's projections of the states", "program": "our DFT code", "known_error": "In our tests on 61 crystals, our DFT code and VASP agreed within 0.05 eV on a centre and 1 point on a share nine times in ten, but another choice of orbitals often changes a share by 10 to 60% of itself, and typically moves a centre by 0.1 eV, or by 0.3 for an early metal's d and 0.7 for a metal's p."}, "notes": ["Our DFT code projects the states on free atoms' orbitals, made orthogonal by Löwdin's method, and our own script averages over energy, so counts and shares are approximate.", "A shell's centre is the mean energy of the middle 80% of its filled states, over all its element's atoms, and its marks are the means around their 10% and 90% points. Its count includes its share of the bonds, so a formally empty shell has one too.", "Energies are from the valence-band top, and states are counted down to −12 eV, or −17 for K 3p, Th 6d, Sn 5s, Sn 5p, Te 5s and Te 5p. A shell may have gaps between its marks, so its centre is a mean and needn't be a level. Weight in a distant band can pull a mark far out, and the centre too.", "The shares of the highest filled and the lowest empty state are means over any states that are degenerate with them. Those within 0.3 eV can differ, since a flatter band nearby can outweigh that state.", "In reality the 5f states of Th are much changed by spin–orbit coupling and by correlation, which are left out, so their figures are only a rough guide.", "The rest of the states lies in shells that aren't named, such as most elements' outer s, or in no orbital, as between the atoms. Most metals' empty p shells aren't projected on, so their neighbours' counts and shares take in part of that weight.", "The d shell of Th is wide enough to take in part of the neighbours' states, so its weight in the filled states can be too high.", "The f shell of Th is empty in the free atom, so its count is mixed in from other states, and its weight in the filled states depends much on the projection.", "r²SCAN puts the empty f levels of Th too low, so their share of the lowest empty states can be too high.", "These states are calculated without spin–orbit coupling, which would split Sn 5p, Te 5p, Th 5f and Th 6d.", "The remaining notes are on the crystal's structure and ground state.", "The gap in r²SCAN+rVV10 is typically 20 to 30% too narrow, by our tests."], "values": {"filled_shells": {"K 3p": {"electrons_per_atom": 6.0, "centre_eV": -13.83, "lower_mark_eV": -13.9, "upper_mark_eV": -13.8}, "Th 6d": {"electrons_per_atom": 2.4, "centre_eV": null, "lower_mark_eV": null, "upper_mark_eV": -0.9}, "Th 5f": {"electrons_per_atom": 0.6, "centre_eV": -1.07, "lower_mark_eV": -3.5, "upper_mark_eV": -0.4}, "Sn 5s": {"electrons_per_atom": 1.9, "centre_eV": -5.21, "lower_mark_eV": -8.2, "upper_mark_eV": -0.2}, "Sn 5p": {"electrons_per_atom": 1.8, "centre_eV": null, "lower_mark_eV": null, "upper_mark_eV": -1.6}, "Te 5s": {"electrons_per_atom": 1.7, "centre_eV": -10.15, "lower_mark_eV": -10.6, "upper_mark_eV": -8.9}, "Te 5p": {"electrons_per_atom": 4.6, "centre_eV": -1.68, "lower_mark_eV": -2.9, "upper_mark_eV": -0.7}}, "shares_within_0.3_eV_of_the_valence_band_top_percent": {"Te 5p": 58, "Sn 5s": 20, "Th 6d": 13, "Th 5f": 6, "Te 5s": 1, "the rest": 2}, "shares_within_0.3_eV_of_the_conduction_band_bottom_percent": {"Th 6d": 54, "Th 5f": 25, "Te 5p": 8, "Sn 5p": 3, "the rest": 9}, "shares_of_the_highest_filled_state_percent": {"Te 5p": 60, "Sn 5s": 18, "Th 6d": 10, "Th 5f": 9, "Te 5s": 1, "the rest": 2}, "shares_of_the_lowest_empty_state_percent": {"Th 6d": 65, "Te 5p": 10, "Th 5f": 10, "Sn 5s": 1, "the rest": 14}}, "structure": {"cell": {"a": 7.903, "b": 13.696, "c": 8.499, "beta": 107.57}, "sites": [["K", "4g", 0, 0.1631, 0], ["Th", "4h", 0, 0.3331, 0.5], ["Sn", "2c", 0, 0, 0.5], ["Te", "4i", 0.2718, 0, 0.2848], ["Te", "8j", 0.2402, 0.169, 0.7146]], "relaxed_in": "r²SCAN+rVV10", "starting_structure": "a calculated one from the Alexandria database"}, "ground_state": {"method": "r²SCAN+rVV10", "program": "our DFT code", "energy_above_hull_meV_per_atom": 19, "magnetic_order": "none"}, "notes_on_the_results": {"notes": ["Part of Th 6d lies far down, among the s bands, which pull its lower mark down to −9.2 eV, and can pull its centre too, which comes out at −2.68 eV, so neither is given as a value.", "Part of Sn 5p lies far down, among the s bands, which pull its lower mark down to −9.4 eV, and can pull its centre too, which comes out at −3.17 eV, so neither is given as a value.", "The highest energy at which K 3p holds most of the states is −13.78 eV, and the next band begins 2.75 eV above that."]}, "run_times": {"this_property": ["Our DFT code, r²SCAN+rVV10 single point with density of states (11 atoms, 48 k-points, 567-point k-mesh for the density of states): 67 s on 16 vCPUs (Intel Xeon)."]}}